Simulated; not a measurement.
{"formula": "KPbMnBr5", "space_group": "C2/c", "property": "electric field gradients and quadrupole couplings", "method": {"name": "r²SCAN+U+rVV10 (U = 1.7 eV on Mn)", "program": "dft", "known_error": "In our tests on 74 crystals, none a known magnet or with a U, 83 quadrupole couplings lay typically 10% from the measured ones, but small ones can be far off, and in four salts with nearly degenerate d orbitals Fe's Mössbauer splittings were mostly 1.6 to 3 times too large."}, "notes": ["The gradients are for atoms at rest. Vzz is the tensor's principal value of largest size. A coupling is the size of eQVzz/h, for the isotope's tabulated quadrupole moment Q (Stone, IAEA, INDC(NDS)-0833, 2021). A site's number counts its element's sites in the structure's order.", "Spin–orbit coupling is left out, which can move the gradients at and beside Pb. In our tests it moved some heavy elements' by next to nothing, and Bi's in Bi₂Se₃ by over half.", "We haven't compared a gradient at Pb with measurement, so the known error doesn't cover it.", "The gradients are those of the magnetic state, whose order, uneven filling of the orbitals or slight distortion can give a site a gradient or an asymmetry that the structure's symmetry forbids. Where it makes a site's atoms differ, the largest is given. An NQR line leaves out the hyperfine field of that order, which would split it.", "The remaining notes are on the crystal's structure and ground state.", "In our tests on five chlorides and bromides, the gap in r²SCAN with a U was up to 1.5 eV too narrow.", "With spin–orbit coupling a gap in r²SCAN+U+rVV10 is usually too narrow, so it needn't be nearer the real one than the gap without.", "r²SCAN+U+rVV10 can choose the wrong magnetic order, or give one to a crystal that really has none."], "caution": "Some of these results are doubtful; see the notes after them.", "structure": {"cell": {"a": 9.426, "b": 12.776, "c": 10.286, "beta": 112.99}, "sites": [["K", "4e", 0, 0.3592, 0.25], ["Pb", "4a", 0, 0, 0], ["Mn", "4e", 0, 0.6831, 0.25], ["Br", "4e", 0, 0.1083, 0.25], ["Br", "8f", 0.1382, 0.2083, 0.6337], ["Br", "8f", 0.1693, 0.4333, 0.9499]], "relaxed_in": "r²SCAN+U+rVV10 (U = 1.7 eV on Mn)", "starting_structure": "a calculated one from the Alexandria database"}, "values": {"sites": {"K": {"Vzz_1e21_V_per_m2": 1.85, "asymmetry": 0.21, "isotope": "39K", "quadrupole_coupling_size_MHz": 2.7, "highest_NQR_line_MHz": 1.36}, "Pb": {"Vzz_1e21_V_per_m2": -18.7, "asymmetry": 0.23}, "Mn": {"Vzz_1e21_V_per_m2": 1.37, "asymmetry": 0.94, "isotope": "55Mn", "quadrupole_coupling_size_MHz": 11.0, "highest_NQR_line_MHz": 2.93}, "Br1": {"Vzz_1e21_V_per_m2": 13.3, "asymmetry": 0.99, "isotope": "79Br", "quadrupole_coupling_size_MHz": 99.3, "highest_NQR_line_MHz": 57.1}, "Br2": {"Vzz_1e21_V_per_m2": 15.0, "asymmetry": 0.67, "Vzz_axis": "at 19° to its shortest bond (to Mn)", "isotope": "79Br", "quadrupole_coupling_size_MHz": 112, "highest_NQR_line_MHz": 59.9}, "Br3": {"Vzz_1e21_V_per_m2": 14.9, "asymmetry": 0.46, "Vzz_axis": "at 19° to its shortest bond (to Mn)", "isotope": "79Br", "quadrupole_coupling_size_MHz": 111, "highest_NQR_line_MHz": 57.3}}}, "ground_state": {"method": "r²SCAN+U+rVV10", "program": "dft", "energy_above_hull_meV_per_atom": 74, "magnetic_order": "antiferromagnetic"}, "notes_on_the_results": {"notes": ["By Löwdin's projections, Br1's p orbital along the axis of Vzz holds 1.71 electrons, and the two across it 1.89 each on average; Br2's p orbital along the axis of Vzz holds 1.77 electrons, and the two across it 1.90 each on average; Br3's p orbital along the axis of Vzz holds 1.77 electrons, and the two across it 1.91 each on average. These counts move charge from anions to cations, so they compare only between sites with like neighbours, and to about 0.03 electron. In our tests an imbalance of under 0.2 electron followed the gradient poorly.", "Where the asymmetry is near 1, Vzz's sign and axis say little."]}, "run_times": {"this_property": ["r²SCAN+U+rVV10 single point with electric field gradients (16 atoms, 84 k-points, spin-polarised): 39 s on 16 vCPUs (AMD EPYC).", "r²SCAN+U+rVV10 single point (16 atoms, 84 k-points, spin-polarised): 45 s on 16 vCPUs (AMD EPYC).", "Together these used 22 vCPU-minutes."]}}